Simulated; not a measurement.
{"formula": "Pb2InUS6", "space_group": "R3", "property": "magnetic ground state among collinear orders", "method": {"name": "r²SCAN+rVV10", "program": "dft", "known_error": "On compounds of Ce, Yb and the actinides in our tests, it told rightly whether a magnet has a net moment or is an antiferromagnet in 29 of 41, and gave moments to 30 of 43 that have no magnetic order. Its competing phases and elements may have used any of our builds. Put on one zero, their energies agreed within 0.13 meV per atom in nine of ten, but about one magnetic run in fifty ended in another state."}, "notes": ["The moments are spins alone, and a site's is that within a sphere whose radius is about 0.4 of its atom's shortest bond.", "A label such as S1 counts that element's sites, in the structure's order.", "The values with spin–orbit coupling rest on a further run, with no atom moved and the spins started along c. All the others leave it out. A small change in an actinide's spin doesn't show that the coupling matters little.", "A partly filled 5f shell has several states in r²SCAN, and a calculation can end in one that is up to 0.1 eV per atom above the lowest, with another gap and another ranking of the magnetic orders.", "The moments on uranium are the spins alone, without the orbital moment, which opposes the spin and is usually as large or larger. The real moments on uranium, and their order, may be quite different, or they may vanish.", "r²SCAN puts the filled 5f levels of uranium too high and the empty ones too low, so the real gap may be much wider than r²SCAN's.", "With spin–orbit coupling a gap in r²SCAN+rVV10 is usually too narrow, so it needn't be nearer the real one than the gap without."], "caution": "Some of these results are doubtful; see the notes after them.", "values": {"magnetic_order": "antiferromagnetic", "kind_of_order_is_decided_in_this_method": true, "net_moment_μB_per_formula_unit": 0.0, "site_moments_μB": {"U": [1.2, -1.2], "S1": [0.04, -0.04], "S2": [0.04, -0.04]}, "with_spin_orbit": {"sizes_of_spin_moments_μB": {"U": 1.08}}, "without_it_on_the_same_k_points": {"sizes_of_spin_moments_μB": {"U": 1.2}}, "list_of_orders": [{"order": "the ground state's order (spins opposed in none of the U–U pairs at 7.07 Å and all at 7.15 Å)", "energy_meV_per_magnetic_atom": -0.9}, {"order": "spins opposed in 2/3 of the U–U pairs at 7.07 Å and 2/3 at 7.15 Å", "energy_meV_per_magnetic_atom": -0.5}, {"order": "spins opposed in 2/3 of the U–U pairs at 7.07 Å and 1/3 at 7.15 Å", "energy_meV_per_magnetic_atom": -0.3}, {"order": "parallel spins", "energy_meV_per_magnetic_atom": 0}]}, "structure": {"cell": {"a": 7.074, "c": 17.607}, "sites": [["Pb", "3a", 0, 0, 0], ["Pb", "3a", 0, 0, 0.497], ["In", "3a", 0, 0, 0.2144], ["U", "3a", 0, 0, 0.7108], ["S", "9b", 0.0732, 0.7245, 0.2853], ["S", "9b", 0.0775, 0.3454, 0.7865]], "relaxed_in": "r²SCAN+rVV10", "starting_structure": "a calculated one from the Alexandria database"}, "ground_state": {"method": "r²SCAN+rVV10", "program": "dft", "energy_above_hull_meV_per_atom": 62}, "notes_on_the_results": {"notes": ["By their coarse meshes of k-points, the list's energies can be several meV off.", "Spins are parallel out to 7.07 Å, and opposed in all of the U–U pairs at 7.15 Å and in all at 10.06 Å. The spins form alternating (001) layers, 5.9 Å apart. With its spins parallel, the net moment is 1.00 μB per formula unit, which counts the spin outside the spheres too. The spins lie 7.1 Å or more apart and hardly couple, so they would be paramagnetic at all but the lowest temperatures.", "This is the lowest state found from five collinear starts. The list's distances and energies, per U, are from rougher runs with fewer k-points, on the structure relaxed from parallel spins. With the full k-points, and relaxed only where that promised a gain, this state lies 0.9 meV per U below parallel spins. Relaxing this order promised next to no gain, so its structure is the one to which the parallel start relaxed. The list leaves out the state without moments, which lies at +654."]}}